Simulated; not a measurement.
{"formula": "CeRh3", "space_group": "Pm-3m", "property": "vacancy", "of": {"defect": "Rh vacancy", "charge": 0}, "method": {"name": "r²SCAN supercell, relaxed in a fixed cell", "program": "dft", "known_error": "In 25 pure metals the vacancy's energy was 0.3 eV from the measured one on average and up to 1.1 eV off; no alloy or metallic compound was checked, and of magnetic compounds only two oxides, whose O vacancies were 0.3 and 0.9 eV too high."}, "notes": ["It is in a supercell of 48 atoms that repeats every 9.9 Å.", "Without a U, a semilocal functional misjudges the 4f shell of Ce. So a vacancy that changes the number of 4f electrons may be 1 eV or more off, and in an oxide one that adds to them is probably too cheap.", "In the compound the chemical potential of Rh is at most its element's, and wherever it is lower, the vacancy costs less by as much.", "The remaining notes are on the crystal's structure and ground state.", "r²SCAN leaves the 4f electron of trivalent Ce at the Fermi level, which can make an insulator a metal. A partly filled 4f shell has several states in r²SCAN, and a calculation can end in one that is up to 0.1 eV per atom above the lowest."], "caution": "The crystal's structure or ground state is in some doubt; see the notes after the results.", "structure": {"cell": {"a": 4.032}, "sites": [["Ce", "1a", 0, 0, 0], ["Rh", "3c", 0, 0.5, 0.5]], "relaxed_in": "r²SCAN", "starting_structure": "a measured one from the Crystallography Open Database"}, "values": {"formation_energy_with_its_atom_put_in_its_element_eV": 1.31, "the_same_with_no_atom_moved_eV": 1.51, "element_as": "fcc Rh (space group Fm-3m)", "change_of_net_moment_muB": 0.0}, "ground_state": {"method": "r²SCAN", "program": "dft", "energy_above_hull_meV_per_atom": 0, "magnetic_order": "none"}, "notes_on_the_results": {"notes": ["Relaxing moves the nearest atoms: 4 Ce by 0.12 Å inwards; 8 Rh by 0.01 Å outwards.", "A learned potential (PET-OMat) gave DFT its first guess, and found no other low minimum by pushing the atoms around this vacancy.", "The remaining notes are on the crystal's structure and ground state.", "Learned potentials relaxed some other structures of this formula and put them higher, and DFT didn't calculate them, so one may still be lower."]}, "run_times": {"this_property": ["The learned potential PET-OMat, relaxations of a supercell with a vacancy (47 atoms, 1 defect position): 27 s on 16 vCPUs (AMD EPYC).", "r²SCAN relaxation in a fixed cell, 2 runs (3×3×3 k-mesh, 4 steps): 42 s (47 atoms) and 42 s (48 atoms) on 16 vCPUs (AMD EPYC).", "r²SCAN single point, 4 runs (47 atoms): from 33 s (3×3×3 k-mesh) to 3.7 min (192 k-points) on 16 vCPUs (AMD EPYC), summing to 6.5 min.", "r²SCAN single point, 2 runs (4 atoms): 9 s (324 k-points) and 31 s (2,304 k-points) on 4 vCPUs (AMD EPYC).", "Together these used 2.3 vCPU-hours.", "Its runs, timed or not, include those on the perfect crystal, but not any shared ones behind its element's energy."]}}